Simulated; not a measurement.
{"material": "amorphous Zr₅₁Nb₄₉ oxide", "family": "amorphous high-κ oxides", "design": {"base": "Zr", "second": "Nb", "second_percent": 49, "third": null, "third_percent": 0, "fourth": null, "fourth_percent": 0, "nitrogen": 0}, "nominal_atomic_percent": {"Nb": 15.1, "O": 69.18, "Zr": 15.72}, "method": "One cell of this glass, which learned potentials quenched from the melt and DFT then relaxed. One cell's values scatter about the glass's. Springs kept the hot anions from pairing. So fast a quench leaves more disorder than a real glass has, and the composition may really crystallise or unmix. VASP then calculated the cells in r²SCAN+rVV10 at one k-point, without spin. A cell counts as relaxed if no force is over 0.15 eV/Å. A learned potential proposes how the ions follow a strain or a field, and directions in which it slides are pinned. That can leave one cell's modulus a fifth too high. The moduli are Voigt's averages, an upper bound. Neighbours are counted within 1.32 times the cation's usual distance to its three nearest anions, and their means are over the cations. The mean bond length averages each kind of bond's median. The formation energy is from the elements' crystals and molecules, whose runs had their own cutoff and k-meshes, with no correction. The electrons' responses are plain r²SCAN's. The spectrum is of independent electrons on a finer mesh, with the empty bands raised by HSE06's shift. Tauc's line is fitted where α is 30,000 to 200,000 per cm, and no gap is given where it ends well below the cells' lowest transitions. The index is at 633 nm, from ε∞ in a finite field, with that spectrum's dispersion.", "check_against_measurements": {"summary": "Against measurements on dense films and bulk glasses of oxides and oxynitrides, this method's mean error, and its root-mean-square error in a change, were: density 1% low and 5% (45 cases); Young's modulus 18% low and 21% (29 cases); index 1% high and 3% (34 cases); dielectric constant κ 3% low and 37% (76 cases); Tauc gap 13% low and 23% (31 cases, and 1 with no value). Over amorphous materials of all sorts, they were 1% high and 2% for 50 bond lengths, and 1% high and 13% for 53 coordination numbers. No formation energy or thermal conductivity was compared.", "properties": {"density": {"bar": "met", "least_change_taken_as_resolved": "12%"}, "Young's modulus": {"bar": "missed, with an error in a change of 21% (23% among films), against a bar of 11% and 64% for predicting no change", "least_change_taken_as_resolved": "26%"}, "refractive index": {"bar": "missed, with an error in a change of 4.1% among films, against a bar of 3.5% and 19% for predicting no change", "least_change_taken_as_resolved": "7%"}, "dielectric constant κ": {"bar": "missed, with an error in a change of 37% (45% among films), against a bar of 15% and 90% for predicting no change", "least_change_taken_as_resolved": "57%"}, "Tauc gap": {"bar": "missed, with an error in a change of 23%, against a bar of 9% and 39% for predicting no change", "least_change_taken_as_resolved": "26%"}, "mean bond length": {"bar": "missed, with an error in a change of 2.7% among films, against a bar of 2% and 22% for predicting no change", "least_change_taken_as_resolved": "4%"}, "mean coordination number": {"bar": "missed, with an error in a change of 13% (15% among films), against a bar of 10% and 69% for predicting no change", "least_change_taken_as_resolved": "17%"}}}, "known_limit": "In the comparison with measurements, five of nine films with much La or Zr had a calculated κ of 1.6 to 1.8 times the measured one, though two of LaLuO₃ had a third too little. So a rise in κ that comes from adding either may not be real.", "atoms_in_the_cell": {"Nb": 14, "O": 67, "Zr": 16}, "density_g_per_cm3": 5.048, "youngs_modulus_gpa": 98.122, "mean_coordination": 6.033, "mean_bond_length_angstrom": 2.06, "formation_energy_ev_per_atom": -3.247, "static_dielectric_constant": 23.844, "refractive_index": 2.22, "tauc_gap_ev": 4.287, "bulk_modulus_gpa": 89.373, "shear_modulus_gpa": 37.251, "electronic_dielectric_constant": 4.71, "hse06_gap_between_levels_at_gamma_ev": 4.509, "failures": [], "structure_from_the_learned_potential": {"cubic_cell_side_angstrom": 10.822, "positions_angstrom": {"Nb": [[1.033, 8.584, 5.582], [9.631, 7.27, 10.371], [1.536, 2.474, 1.912], [2.462, 0.718, 9.654], [5.506, 3.084, 8.775], [4.989, 5.58, 2.255], [10.521, 3.322, 5.931], [4.508, 9.834, 5.239], [7.589, 1.14, 6.371], [2.036, 1.278, 6.244], [0.554, 5.664, 3.541], [7.659, 3.212, 0.962], [7.217, 4.203, 4.322], [8.588, 10.589, 10.614]], "O": [[1.599, 6.926, 4.507], [9.087, 3.355, 10.575], [2.935, 8.888, 4.707], [0.172, 6.035, 9.88], [9.813, 7.748, 8.358], [0.906, 3.798, 3.157], [4.342, 6.108, 6.103], [2.026, 5.049, 8.249], [1.259, 6.512, 2.01], [5.772, 0.025, 6.429], [10.462, 7.259, 6.054], [5.463, 0.07, 1.173], [9.101, 2.074, 7.053], [6.775, 8.933, 1.905], [3.348, 0.657, 4.943], [1.38, 3.588, 0.457], [8.002, 10.29, 7.298], [3.017, 1.109, 7.794], [10.021, 4.386, 7.682], [5.439, 0.271, 3.936], [3.76, 4.64, 1.246], [3.968, 2.235, 9.835], [3.464, 8.983, 1.447], [9.67, 6.157, 3.615], [3.899, 6.717, 3.131], [9.131, 0.883, 9.342], [6.597, 4.782, 0.831], [7.215, 5.277, 5.808], [3.378, 2.357, 2.63], [8.238, 0.996, 1.223], [0.262, 1.175, 2.308], [6.568, 1.75, 7.992], [8.231, 0.691, 4.592], [6.514, 2.582, 5.262], [9.034, 3.654, 4.942], [7.036, 9.786, 9.974], [6.748, 6.134, 3.414], [10.155, 9.69, 5.617], [0.869, 2.513, 7.34], [1.557, 10.284, 6.399], [2.948, 2.992, 5.363], [0.882, 4.83, 5.709], [9.84, 9.229, 10.707], [5.214, 7.861, 9.344], [5.58, 8.564, 4.462], [0.303, 1.645, 5.059], [5.238, 4.217, 3.77], [0.777, 9.292, 3.587], [1.806, 7.684, 7.257], [6.141, 2.182, 2.415], [8.854, 9.717, 2.903], [8.036, 7.875, 4.952], [4.344, 10.124, 9.512], [4.505, 3.52, 7.278], [0.841, 1.596, 9.664], [4.373, 4.912, 9.578], [2.695, 7.113, 10.148], [1.8, 9.817, 9.366], [7.97, 6.739, 9.872], [6.76, 4.448, 8.817], [2.657, 0.99, 0.736], [6.293, 2.416, 10.635], [5.425, 6.939, 0.909], [8.209, 3.814, 2.655], [4.326, 8.942, 7.015], [6.862, 7.928, 7.254], [9.248, 7.109, 1.352]], "Zr": [[3.097, 4.677, 6.531], [6.066, 6.018, 9.93], [0.28, 6.156, 7.735], [3.103, 8.435, 8.735], [4.647, 2.21, 4.242], [6.997, 0.061, 2.689], [10.236, 0.001, 3.838], [8.146, 7.676, 2.937], [2.385, 8.09, 2.788], [10.1, 2.634, 8.913], [5.995, 9.638, 8.122], [5.183, 8.982, 0.462], [4.631, 1.826, 0.953], [2.518, 5.178, 10.323], [8.844, 8.477, 6.675], [6.09, 6.949, 5.612]]}}, "structure_relaxed_by_dft": {"cubic_cell_side_angstrom": 10.802, "positions_angstrom": {"Nb": [[1.034, 8.548, 5.57], [9.652, 7.245, 10.362], [1.532, 2.461, 1.947], [2.499, 0.717, 9.656], [5.512, 3.093, 8.739], [5.021, 5.547, 2.212], [10.487, 3.299, 5.907], [4.474, 9.8, 5.213], [7.566, 1.139, 6.353], [2.005, 1.247, 6.248], [0.498, 5.637, 3.537], [7.682, 3.235, 0.97], [7.193, 4.206, 4.299], [8.599, 10.574, 10.608]], "O": [[1.579, 6.889, 4.477], [9.113, 3.356, 10.578], [2.92, 8.839, 4.649], [0.169, 5.963, 9.861], [9.832, 7.735, 8.365], [0.847, 3.76, 3.211], [4.347, 6.095, 6.072], [2.025, 4.96, 8.244], [1.177, 6.48, 1.988], [5.74, 0.04, 6.401], [10.439, 7.233, 6.05], [5.418, 0.156, 1.155], [9.074, 2.068, 7.041], [6.73, 8.953, 1.883], [3.318, 0.633, 4.945], [1.398, 3.624, 0.52], [7.985, 10.271, 7.278], [2.999, 1.134, 7.795], [9.993, 4.362, 7.642], [5.397, 0.282, 3.925], [3.948, 4.401, 1.186], [3.962, 2.278, 9.816], [3.442, 8.983, 1.434], [9.599, 6.162, 3.638], [3.809, 6.619, 3.011], [9.169, 0.862, 9.321], [6.669, 4.843, 0.816], [7.234, 5.289, 5.779], [3.336, 2.353, 2.718], [8.218, 1.027, 1.215], [0.244, 1.162, 2.301], [6.547, 1.703, 8.015], [8.213, 0.682, 4.576], [6.505, 2.572, 5.278], [8.995, 3.603, 4.94], [7.033, 9.808, 9.952], [6.701, 6.12, 3.382], [10.154, 9.667, 5.619], [0.834, 2.468, 7.325], [1.602, 10.198, 6.432], [2.898, 2.958, 5.391], [0.865, 4.824, 5.715], [9.845, 9.208, 10.707], [5.183, 7.895, 9.325], [5.558, 8.536, 4.417], [0.301, 1.588, 5.069], [5.213, 4.208, 3.801], [0.743, 9.247, 3.583], [1.838, 7.584, 7.225], [6.165, 2.223, 2.448], [8.816, 9.702, 2.862], [8.015, 7.884, 4.949], [4.322, 10.149, 9.477], [4.553, 3.523, 7.203], [0.893, 1.634, 9.657], [4.405, 4.923, 9.508], [2.673, 7.061, 10.111], [1.797, 9.804, 9.349], [7.973, 6.769, 9.848], [6.785, 4.45, 8.781], [2.664, 1.058, 0.764], [6.285, 2.49, 10.64], [5.369, 6.933, 0.88], [8.229, 3.855, 2.663], [4.324, 8.912, 6.981], [6.859, 7.903, 7.276], [9.209, 7.093, 1.354]], "Zr": [[3.088, 4.673, 6.512], [6.089, 6.042, 9.884], [0.281, 6.12, 7.721], [3.089, 8.411, 8.707], [4.624, 2.21, 4.309], [6.948, 0.102, 2.668], [10.198, 10.79, 3.827], [8.113, 7.689, 2.925], [2.333, 8.052, 2.736], [10.104, 2.629, 8.906], [5.981, 9.657, 8.109], [5.168, 9.025, 0.466], [4.606, 1.975, 0.981], [2.546, 5.114, 10.274], [8.833, 8.459, 6.685], [6.087, 6.96, 5.621]]}}, "run_times": ["melt and quench on the learned potential PET-MAD-S 1.6 (with VASP's single points, to correct its pressure), 6 runs (97 to 104 atoms): 6,496 to 9,481 s each on 4 vCPUs (AMD EPYC).", "r²SCAN+rVV10 relaxation in VASP, 6 runs (97 to 104 atoms): 423 to 1,156 s each on 16 vCPUs (AMD EPYC, Intel Xeon).", "r²SCAN response to a field in VASP, 4 runs (97 to 104 atoms): 2,808 to 4,206 s each on 16 vCPUs (AMD EPYC).", "r²SCAN+rVV10 force constants in VASP, 4 runs (97 to 104 atoms): 559 to 879 s each on 16 vCPUs (AMD EPYC, Intel Xeon).", "r²SCAN+rVV10 elastic constants in VASP, 6 runs (97 to 104 atoms): 900 to 1,486 s each on 16 vCPUs (AMD EPYC, Intel Xeon).", "HSE06 levels in VASP, 4 runs (97 to 104 atoms): 270 to 340 s each on 16 vCPUs (AMD EPYC, Intel Xeon).", "r²SCAN optical spectrum in VASP, 4 runs (97 to 104 atoms): 710 to 1,347 s each on 16 vCPUs (AMD EPYC)."]}